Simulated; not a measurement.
{"material": "perovskite SrTiO₃ with 2 Ba for Sr in 8 formula units, with its cations in a quasi-random order, stress-free", "wanted": "its permittivity, soft modes and gap, as a capacitor's dielectric", "series": ["perovskite SrTiO₃ with n times 1 Ba for Sr, with its cations in a quasi-random order, stress-free: the share changes", "perovskite SrTiO₃ with 2 M for Sr in 8 formula units, with its cations in a quasi-random order, stress-free: M changes", "perovskite SrMO₃ with 2 Ba for Sr in 8 formula units, with its cations in a quasi-random order, stress-free: M changes"], "method": "Plane-wave PAW DFT in VASP 6.6.1 (a patched build, r10), at 0 K and without spin, in a neutral periodic cell, Sr₆Ba₂Ti₈O₂₄. It has a cutoff of 600 eV, mostly the GW potentials, a correction for Pulay stress, and 8 k-points, moved a quarter of a step off Γ. Its cations' order is the one in that cell whose pair correlations are nearest to a random alloy's. The learned potential PET-MAD searched for distortions from 34 shaken starts, and PBEsol relaxed its lowest minimum. As the cell repeats, its added Ba atoms form endless rows of sites under 4 Å apart. Each functional relaxed the atoms and the lattice itself, and went on downhill wherever a vibration at Γ was unstable, alone or with a strain, whose stiffness was taken from the learned potential. So only distortions with this cell's period were tried. Force constants are by central differences: along all 117 directions in PBEsol, and along the soft and polar ones (16 in r²SCAN+rVV10 and 17 in the LDA) in the others, with PBEsol's between the rest. Optical permittivities and Born charges are by perturbation theory, which VASP doesn't have for meta-GGAs. So each permittivity that is labelled r²SCAN+rVV10 has that functional's structure and forces, but PBEsol's optical part and Born charges on that structure. For fields of 1 MV/cm, the atoms are relaxed at fixed strain under the field's forces on their zero-field Born charges, with the symmetry that the field leaves. Gaps are on a finer mesh through Γ. A hybrid's is for the r²SCAN+rVV10 structure, as PBEsol's gap there plus the hybrid's change from it on a coarse mesh. The dielectric-dependent hybrid is PBE0 with its share of exact exchange set to 1 over PBEsol's mean optical permittivity there.", "definitions": "Permittivities are relative and at fixed strain, for one domain with classical ions at 0 K, and have no part from moving walls, hopping defects or carriers. a, b and c are the conventional axes of the ideal perovskite structure, as this cell deforms them. Where it shears them, values along a, b and c are along the three perpendicular directions that lie nearest to them. A mean is a third of the trace. A numerical range is for every force constant being 0.1 eV/Å² stiffer or softer, and a permittivity is given as over a value where a direction that carries a dipole is too flat to resolve. The permittivity between two fields is the change in electric displacement over the change in field, each applied to the relaxed cell. An axis's soft mode is the lowest transverse vibration that gives at least a tenth of the ions' permittivity along it, or else the one that gives most. Where several give about a tenth, a slight change in the forces can change which that is. A negative frequency is an imaginary one. A polar distortion is one that allows a polarisation which the ions on their ideal sites wouldn't, and may be only a dopant's off-centring. Shifts are from the nearest ideal sites, less the anions' mean shift. Their polarisation has no part from the electrons, and includes that of the atoms that move around a dopant or vacancy, which isn't ferroelectricity. Space groups hold within 0.012 Å, and coordinations are Hoppe's effective ones. A cell's framework is the bonds of the cations on Ti's sites, up to 1.3 times each one's mean length. The cell counts as its phase while it keeps most of the ideal framework's bonds, gains few others, and keeps roughly its shape, so it may be tilted, distorted, or rebuilt around a dopant.", "known_errors": ["Against measurements, where the first method is judged by marks that were set beforehand. In these checks alone, a cell with any polar distortion counts as having a 1/ε of 0, since none of the measured crystals is ferroelectric.", "1/ε of titanates and KTaO₃ at room temperature, in r²SCAN+rVV10, PBEsol and the LDA: 5 values are off by a mean 46%, 61% and 32%, or with signs −43%, −61% and −12% (mark 20%). That misses. Scored again afterwards, with each polar cell's own permittivity: 5 values are off by a mean 36%, 42% and 32%, or with signs −33%, −41% and −12%.", "1/ε of rutile, titanates and BaZrO₃ under 50 K, in r²SCAN+rVV10, PBEsol and the LDA: 6 values are off by a mean 32%, 49% and 31%, or with signs −27%, −49% and −2.7% (mark 20%). That misses.", "1/ε between undoped oxides or their axes, in r²SCAN+rVV10, PBEsol and the LDA: 20 changes are off by 23%, 24% and 26% of their mean size (mark 50%); the sign is right in 20, 20 and 20 of 20 (mark 80%). That passes. Scored again afterwards, with each polar cell's own permittivity: 20 changes are off by 24%, 26% and 26% of their mean size; the sign is right in 20, 19 and 20 of 20.", "1/ε with doping or alloying, in rutile, perovskites and MgO, where Al in rutile has only a sign, in r²SCAN+rVV10, PBEsol and the LDA: 7 changes are off by 132%, 122% and 136% of their mean size (mark 50%); the sign is right in 8, 5 and 7 of 10 (mark 80%). That misses. Scored again afterwards, with each polar cell's own permittivity: 7 changes are off by 62%, 72% and 63% of their mean size; the sign is right in 8, 6 and 7 of 10.", "Whether a crystal, alloy or strained film is ferroelectric when cold, in r²SCAN+rVV10, PBEsol and the LDA: it's right in 17, 15 and 17 of 19 (mark 80%). That passes.", "SrTiO₃'s permittivity between ±1 MV/cm at room temperature, from a fit that is probably extrapolated, and which of two directions in rutile a field lowers more, in r²SCAN+rVV10, PBEsol and the LDA: 1 value is off by 39%, 54% and 17%, or with signs 39%, 54% and 17% (mark 30%); the sign is right in 1, 1 and 1 of 1 (mark 100%). That misses.", "Undoped oxides' soft modes at room temperature, in r²SCAN+rVV10, PBEsol and the LDA: 11 values are off by a mean 17%, 27% and 15%, or with signs −14%, −27% and −9% (mark 15%). That misses.", "Undoped oxides' lattice constants at room temperature, in r²SCAN+rVV10, PBEsol and the LDA: 12 values are off by a mean 0.2%, 0.3% and 1.2%, or with signs −0.2%, −0.3% and −1.2% (mark 0.5%). That passes.", "Undoped oxides' optical permittivity, which for the first method is PBEsol's on its structure, in r²SCAN+rVV10, PBEsol and the LDA: 7 values are off by a mean 15%, 16% and 15%, or with signs 15%, 16% and 15% (mark 10%). That misses.", "Undoped oxides' gaps, mostly optical ones, in HSE06, the dielectric-dependent hybrid, r²SCAN+rVV10, PBEsol and the LDA: 18 values are off by a mean 8%, 6%, 29%, 42% and 40%, or with signs −2.6%, 3.0%, −29%, −42% and −40% (mark 10%); 11 changes are off by 38%, 20%, 38%, 48% and 43% of their mean size (mark 50%); the sign is right in 10, 11, 10, 9 and 10 of 11 (mark 80%). That passes.", "Undoped SrTiO₃ is slightly ferroelectric here in r²SCAN+rVV10 and PBEsol, but not in the LDA, so a change that undoes this can raise its permittivity. The real crystal isn't polar even when cold, because of its ions' quantum motion, which is left out here.", "A ferroelectric cell's permittivity is that of one frozen domain. So a dopant or strain that makes it more polar can lower it here, and yet raise it at room temperature, by bringing the Curie point nearer. No such permittivity has a check against measurements.", "A finer k-mesh moved a soft mode's force constant by up to 0.1 eV/Å² in rutile, anatase and SrTiO₃, which is about 3% of a permittivity of 100, and 30% of one of 1,000. Equivalent axes can differ by as much. Four cases were repeated whole on finer meshes, which moved their gaps by under 1%.", "In the first 63 repeats in Quantum ESPRESSO, with other potentials, PBEsol's 1/ε differed by a median 3%. Soft crystals differed more: KTaO₃'s permittivity was about 330 here and 2,500 there, and BaO's 109 and 75.", "A doped cell is one arrangement, and not an average over them. So the arrangement, and the cell's shape, can decide the sign of a change, and of a trend with the share.", "The learned potential slightly favours polar forms. Of the first 135 cells that were searched again from another seed, two ended lower, by 1 and 4 meV per formula unit. "], "doubts": ["Some of these results are doubtful; see the notes after them."], "static_permittivity_along_a_b_c": {"r²SCAN+rVV10": [155, 155, 790], "PBEsol": [143, 143, 424], "LDA": [378, 378, 610]}, "mean_static_permittivity": {"r²SCAN+rVV10": 366, "PBEsol": 237, "LDA": 454}, "principal_static_permittivities": {"r²SCAN+rVV10": [101, 189, 810], "PBEsol": [91.7, 175, 443], "LDA": [259, 459, 640]}, "optical_permittivity_along_a_b_c": {"PBEsol on the r²SCAN+rVV10 structure": [6.15, 6.15, 6.31], "PBEsol": [6.11, 6.11, 6.25], "LDA": [6.32, 6.32, 6.35]}, "along c (the most polarisable axis in PBEsol)": {"static_permittivity's_numerical_range": {"r²SCAN+rVV10": [610, 1130], "PBEsol": [361, 510], "LDA": [489, 800]}, "permittivity_between_fields_of_±1_MV_per_cm": {"r²SCAN+rVV10": 236, "PBEsol": 251, "LDA": 234}, "polarisation_gained_in_each_field_uC_per_cm2": {"r²SCAN+rVV10": [27.9, 13.72], "PBEsol": [32.02, 12.26], "LDA": [14.26, 26.94]}, "energy_stored_in_each_field_J_per_cm3": {"r²SCAN+rVV10": [4.31, 4.86], "PBEsol": [4.28, 4.69], "LDA": [5.18, 4.95]}}, "soft_mode_along_a_b_c_per_cm": {"r²SCAN+rVV10": [97, 97, 55], "PBEsol": [87, 87, 70], "LDA": [69, 69, 60]}, "its_share_of_the_ions'_permittivity": {"r²SCAN+rVV10": [0.22, 0.22, 0.98], "PBEsol": [0.11, 0.11, 0.9], "LDA": [0.56, 0.56, 0.92]}, "the_cell's_lowest_and_highest_optical_vibration_per_cm": {"PBEsol": [46, 816]}, "gap_eV": {"r²SCAN+rVV10": 2.37, "PBEsol": 2.0, "LDA": 1.88, "HSE06": 3.48, "dielectric-dependent hybrid": 3.41}, "dielectric-dependent_hybrid's_share_of_exact_exchange": 0.161, "space_group": {"r²SCAN+rVV10": "Cm, with a polar distortion", "PBEsol": "Cm, with a polar distortion", "LDA": "Cm, with a polar distortion"}, "a_b_c_A": {"r²SCAN+rVV10": [3.928, 3.928, 3.915], "PBEsol": [3.921, 3.921, 3.909], "LDA": [3.88, 3.88, 3.876]}, "angles_deg": {"r²SCAN+rVV10": [90.0, 90.0, 89.9], "PBEsol": [89.9, 89.9, 89.9], "LDA": [90.0, 90.0, 90.0]}, "volume_per_formula_unit_A3": {"r²SCAN+rVV10": 60.4, "PBEsol": 60.11, "LDA": 58.36}, "mean_polar_shift_of_Ti_along_a_b_c_A": {"r²SCAN+rVV10": [-0.065, -0.065, -0.03], "PBEsol": [-0.071, -0.071, -0.042], "LDA": [-0.039, -0.039, 0.027]}, "polarisation_of_the_ions'_shifts_by_formal_charges_uC_per_cm2": {"r²SCAN+rVV10": 14.0, "PBEsol": 16.2, "LDA": 9.3}, "mean_angle_at_the_anions_that_join_octahedra_deg": {"r²SCAN+rVV10": 175.5, "PBEsol": 174.8, "LDA": 176.9}, "what_explains_them_in_r²SCAN+rVV10": {"by_element": {"Ba": {"mean_bond_A": 2.814, "shortest_bond_A": 2.778, "coordination": 12.0, "largest_shift_A": 0.05, "mean_PBEsol_born_charge_along_a_b_c_e": [2.76, 2.76, 2.76]}, "Sr": {"mean_bond_A": 2.757, "shortest_bond_A": 2.674, "coordination": 11.9, "largest_shift_A": 0.08, "mean_PBEsol_born_charge_along_a_b_c_e": [2.57, 2.57, 2.56]}, "Ti": {"mean_bond_A": 1.952, "shortest_bond_A": 1.878, "coordination": 5.8, "largest_shift_A": 0.12, "mean_PBEsol_born_charge_along_a_b_c_e": [6.87, 6.87, 7.13]}, "O": {"largest_shift_A": 0.06, "mean_PBEsol_born_charge_along_a_b_c_e": [-3.16, -3.16, -3.25]}}, "framework's_bonds": {"ideal": 48, "lost": 0, "new": 0}, "valence_edge": {"over_the_mean_potential_at_the_oxygen_cores_eV": 122.2, "elements'_shares": {"O": 0.99}}, "conduction_edge": {"over_the_mean_potential_at_the_oxygen_cores_eV": 124.57, "elements'_shares": {"Ti": 0.93}}}, "changes": {"from": "perovskite SrTiO₃, stress-free", "1000 over the mean static permittivity": {"r²SCAN+rVV10": 1.2, "PBEsol": 1.1, "LDA": 0.7, "methods_agree_on_the_sign": "yes"}, "the permittivity between fields of ±1 MV/cm along the most polarisable axis": {"r²SCAN+rVV10": -3.0, "PBEsol": -16.0, "LDA": 39.0, "methods_agree_on_the_sign": "no"}, "the gap, in eV": {"r²SCAN+rVV10": -0.01, "PBEsol": -0.12, "LDA": -0.1, "HSE06": -0.01, "dielectric-dependent hybrid": -0.01, "methods_agree_on_the_sign": "too close to tell"}}, "r²SCAN+rVV10_structure": {"cell_A": [[7.856, 0.005, 0.002], [0.005, 7.856, 0.002], [0.003, 0.003, 7.831]], "fractional_positions": {"Ba": "0.9982 0.9982 0.9992; 0.9982 0.9982 0.4992", "Sr": "0.9958 0.4966 0.9984; 0.9958 0.4966 0.4984; 0.4966 0.9958 0.9984; 0.4966 0.9958 0.4984; 0.4969 0.4969 0.9985; 0.4969 0.4969 0.4985", "Ti": "0.2472 0.2472 0.2471; 0.2472 0.2472 0.7471; 0.2471 0.7416 0.2476; 0.2471 0.7416 0.7476; 0.7416 0.2471 0.2476; 0.7416 0.2471 0.7476; 0.7423 0.7423 0.2477; 0.7423 0.7423 0.7477", "O": "0.2564 0.2564 0.0016; 0.0039 0.2587 0.2510; 0.2587 0.0039 0.2510; 0.2564 0.2564 0.5016; 0.0039 0.2587 0.7510; 0.2587 0.0039 0.7510; 0.2572 0.7491 0.0015; 0.0037 0.7452 0.2509; 0.2559 0.5027 0.2515; 0.2572 0.7491 0.5015; 0.0037 0.7452 0.7509; 0.2559 0.5027 0.7515; 0.7491 0.2572 0.0015; 0.5027 0.2559 0.2515; 0.7452 0.0037 0.2509; 0.7491 0.2572 0.5015; 0.5027 0.2559 0.7515; 0.7452 0.0037 0.7509; 0.7483 0.7483 0.0014; 0.5027 0.7505 0.2514; 0.7505 0.5027 0.2514; 0.7483 0.7483 0.5014; 0.5027 0.7505 0.7514; 0.7505 0.5027 0.7514"}}, "notes_on_the_results": {"doubts": ["In r²SCAN+rVV10 and the LDA a vibration that carries a dipole is so soft that the static permittivity along c (the most polarisable axis in PBEsol) is uncertain by more than 20%.", "In r²SCAN+rVV10, PBEsol and the LDA a field of 1 MV/cm seems to switch the cell to another polarisation or form, which may even lie slightly lower, so the permittivity between the fields includes that jump, and may not be reversible.", "In r²SCAN+rVV10, PBEsol and the LDA the cell is polar, so its permittivity may be a frozen ferroelectric's, and far from that at room temperature.", "In the LDA a vibration is so flat that the space group, and the directions of any tilts or polarisation, aren't settled."]}, "run_times": ["a search with the learned potential PET-MAD, 3 runs (20 to 40 atoms): 81 to 157 s each on 16 vCPUs (AMD EPYC, Intel Xeon).", "PBEsol relaxation in VASP, 2 runs (40 atoms): 344 to 1,182 s each on 32 vCPUs (AMD EPYC, Intel Xeon).", "PBEsol forces on displaced atoms in VASP, 4 runs (40 atoms): 1,546 to 3,284 s each on 32 vCPUs (AMD EPYC, Intel Xeon).", "r²SCAN+rVV10 relaxation in VASP, 2 runs (40 atoms): 995 to 1,269 s each on 32 vCPUs (AMD EPYC).", "PBEsol permittivity and Born charges by perturbation theory in VASP, 2 runs (40 atoms): 1,661 to 2,184 s each on 32 vCPUs (AMD EPYC).", "r²SCAN+rVV10 forces on displaced atoms in VASP, 3 runs (40 atoms): 1,387 to 1,947 s each on 32 vCPUs (AMD EPYC).", "r²SCAN+rVV10 relaxation under constant forces in VASP, 5 runs (40 atoms): 1,225 to 2,234 s each on 32 vCPUs (AMD EPYC, Intel Xeon).", "r²SCAN+rVV10 levels on a fine mesh in VASP (40 atoms): 938 s on 32 vCPUs (AMD EPYC).", "PBEsol relaxation under constant forces in VASP, 2 runs (40 atoms): 734 to 966 s each on 32 vCPUs (AMD EPYC).", "PBEsol levels on a fine mesh in VASP, 2 runs (40 atoms): 510 to 820 s each on 32 vCPUs (AMD EPYC).", "LDA relaxation in VASP (40 atoms): 1,159 s on 32 vCPUs (AMD EPYC).", "LDA forces on displaced atoms in VASP, 2 runs (40 atoms): 311 to 1,460 s each on 32 vCPUs (AMD EPYC).", "LDA permittivity and Born charges by perturbation theory in VASP (40 atoms): 2,363 s on 32 vCPUs (AMD EPYC).", "LDA relaxation under constant forces in VASP, 3 runs (40 atoms): 354 to 1,268 s each on 32 vCPUs (AMD EPYC, Intel Xeon).", "LDA levels on a fine mesh in VASP (40 atoms): 522 s on 32 vCPUs (AMD EPYC).", "HSE06 single point in VASP, 3 runs (20 to 40 atoms): 371 to 1,359 s each on 32 vCPUs (AMD EPYC).", "dielectric-dependent hybrid single point in VASP (40 atoms): 944 s on 32 vCPUs (AMD EPYC).", "PBEsol relaxation in VASP, 6 runs (20 atoms): 125 to 316 s each on 16 vCPUs (AMD EPYC, Intel Xeon).", "PBEsol forces on displaced atoms in VASP, 4 runs (20 atoms): 767 to 1,289 s each on 16 vCPUs (AMD EPYC).", "r²SCAN+rVV10 relaxation in VASP, 3 runs (20 atoms): 293 to 1,237 s each on 16 vCPUs (AMD EPYC).", "PBEsol permittivity and Born charges by perturbation theory in VASP, 2 runs (20 atoms): 1,120 to 1,308 s each on 16 vCPUs (AMD EPYC, Intel Xeon).", "r²SCAN+rVV10 forces on displaced atoms in VASP, 5 runs (20 atoms): 593 to 859 s each on 16 vCPUs (AMD EPYC).", "LDA relaxation in VASP, 2 runs (20 atoms): 174 to 856 s each on 16 vCPUs (AMD EPYC, Intel Xeon).", "LDA forces on displaced atoms in VASP, 3 runs (20 atoms): 135 to 547 s each on 16 vCPUs (AMD EPYC).", "PBEsol levels on a fine mesh in VASP, 2 runs (20 atoms): 176 to 291 s each on 16 vCPUs (AMD EPYC)."]}